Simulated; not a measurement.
{"formula": "BiMgTi(PO4)3", "space_group": "R3c", "property": "orbital make-up of the electronic states", "method": {"name": "r²SCAN, with Löwdin's projections of the states", "program": "our DFT code", "known_error": "In our tests on 61 crystals, our DFT code and VASP agreed within 0.05 eV on a centre and 1 point on a share nine times in ten, but another choice of orbitals often changes a share by 10 to 60% of itself, and typically moves a centre by 0.1 eV, or by 0.3 for an early metal's d and 0.7 for a metal's p."}, "notes": ["Our DFT code projects the states on free atoms' orbitals, made orthogonal by Löwdin's method, and our own script averages over energy, so counts and shares are approximate.", "A shell's centre is the mean energy of the middle 80% of its filled states, over all its element's atoms, and its marks are the means around their 10% and 90% points. Its count includes its share of the bonds, so a formally empty shell has one too.", "What a shell has below the lowest energy that is counted, as in the 2s bands of N, O and F, is left out, so its count can be short.", "Energies are from the valence-band top, and states are counted down to −12 eV, or −17 for Bi 6s. A shell may have gaps between its marks, so its centre is a mean and needn't be a level. Weight in a distant band can pull a mark far out, and the centre too.", "The shares of the highest filled and the lowest empty state are means over any states that are degenerate with them. Those within 0.3 eV can differ, since a flatter band nearby can outweigh that state.", "The rest of the states lies in shells that aren't named, such as most elements' outer s, or in no orbital, as between the atoms. Most metals' empty p shells aren't projected on, so their neighbours' counts and shares take in part of that weight.", "These states are calculated without spin–orbit coupling, which would split Bi 6p."], "values": {"filled_shells": {"Bi 6s": {"electrons_per_atom": 1.8, "centre_eV": -7.44, "lower_mark_eV": -10.7, "upper_mark_eV": -0.2}, "Bi 6p": {"electrons_per_atom": 1.2, "centre_eV": -4.84, "lower_mark_eV": -7.4, "upper_mark_eV": -1.3}, "Ti 3d": {"electrons_per_atom": 1.9, "centre_eV": -4.42, "lower_mark_eV": -7.9, "upper_mark_eV": -1.8}, "P 3p": {"electrons_per_atom": 1.0, "centre_eV": -5.66, "lower_mark_eV": -7.3, "upper_mark_eV": -3.0}, "O 2p": {"electrons_per_atom": 5.0, "centre_eV": -3.44, "lower_mark_eV": -7.1, "upper_mark_eV": -1.0}}, "shares_within_0.3_eV_of_the_valence_band_top_percent": {"O 2p": 72, "Bi 6s": 18, "Bi 6p": 4, "Ti 3d": 1, "P 3p": 1, "the rest": 3}, "shares_within_0.3_eV_of_the_conduction_band_bottom_percent": {"Ti 3d": 80, "O 2p": 16, "P 3p": 1, "the rest": 3}, "shares_of_the_highest_filled_state_percent": {"O 2p": 69, "Bi 6s": 19, "Bi 6p": 6, "Ti 3d": 2, "P 3p": 1, "the rest": 3}, "shares_of_the_lowest_empty_state_percent": {"Ti 3d": 82, "O 2p": 13, "P 3p": 1, "the rest": 3}}, "structure": {"cell": {"a": 8.891, "c": 19.539}, "sites": [["Bi", "6a", 0, 0, -0.0018], ["Mg", "6a", 0, 0, 0.1604], ["Ti", "6a", 0, 0, 0.3161], ["P", "18b", 0.0063, 0.3226, 0.4192], ["O", "18b", 0.0075, 0.1907, 0.3649], ["O", "18b", 0.014, 0.2621, 0.4901], ["O", "18b", 0.1625, 0.4919, 0.7509], ["O", "18b", 0.1661, 0.0033, 0.7387]], "relaxed_in": "r²SCAN", "starting_structure": "a calculated one from the Materials Project"}, "ground_state": {"method": "r²SCAN", "program": "our DFT code", "energy_above_hull_meV_per_atom": 102, "magnetic_order": "none"}, "notes_on_the_results": {"notes": ["The remaining notes are on the crystal's structure and ground state.", "Without spin–orbit coupling, a wide gap in r²SCAN of an oxide of Bi is typically within about 10% of the measured edge of absorption."]}, "run_times": {"this_property": ["Our DFT code, r²SCAN single point with density of states (36 atoms, 4×4×4 k-mesh, 8×8×8 k-mesh for the density of states): 2.2 min on 16 vCPUs (Intel Xeon)."]}}